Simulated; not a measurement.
{"material": "amorphous Dy₂Si₂O₇ on SiGe₃", "family": "amorphous insulators on silicon, germanium and other cubic channels", "design": {"channel": "SiGe3", "host": "Dy", "guest": "Si", "share": 0.5, "nitrogen": 0}, "what": "band alignment of amorphous Dy₂Si₂O₇ and SiGe₃(001), as the mean of 10 stacks", "method": "A stack is periodic, with two abrupt interfaces on SiGe₃(001), and has no native oxide, interlayer, hydrogen or fixed charge. The insulator has just enough extra anions to take the electrons of the faces' cut bonds. The channel is an unstrained, ordered cell of eight atoms, and not a random alloy. The insulator was melted and quenched between the faces by the learned potential PET-MAD, with every mass set to 25 u, under restraints that keep the channel whole, its back bonds free of anions, the anions apart and the film unpolarised. Then r²SCAN relaxed it for up to about eight steps at one k-point, with the channel's inner planes held, and lined up the two sides by the potentials at their atoms. The insulator's edges are medians over 6 cells of the glass alone, which PET-MAD quenched and r²SCAN relaxed. They are from PBE0 with 1/ε∞ of exact exchange, in one snapshot of PET-MAD's zero-point and 300 K vibrations. The channel's edges are HSE06's at r²SCAN's lattice, with the valence edge raised as spin–orbit coupling raises r²SCAN's. The code is our DFT code, but for the channel's lattice and spin–orbit shift and the glass's ε∞, which are VASP's. The optical permittivity is from r²SCAN in VASP.", "check_against_measurements": {"summary": "This method failed its check, against internal photoemission from one group on 12 channels and photoemission from seven groups on silicon. Between channels, a change in the insulator's conduction edge over the channel's valence edge was 0.68 eV off (root mean square), where 0.5 was allowed and predicting no change gives 0.70. A change of insulator was 0.69 eV off for electrons, against 0.64, and 0.87 for holes, against 0.92. Without silica, both were about twice as far off as predicting no change. Against internal photoemission, the conduction edges of insulators other than silica lay 0.5 eV too low on silicon, on average, and 0.5 eV too high on germanium. Barriers for holes were 0.7 eV too high on average, and Al₂O₃'s and HfO₂'s on silicon 0.9 to 2.3 eV too high. Nine of the alloy channels weren't compared, SiGe among them. The channel's gap, which the barrier for electrons subtracts, is unchecked, as are the density, the permittivity and the bonds.", "properties": {}}, "known_limit": "Where our DFT code holds a lanthanide's 4f shell in the core, it uses pslibrary's PAW files with an added f projector. That projector was set by agreement with VASP, so a repeat in VASP isn't wholly independent.", "caveats": ["The potential feels no long-range field, and it sets where the ions near the interface end up, and so the interface's dipole. Melting eight pairs again in r²SCAN moved their mean barriers by up to 0.7 eV, and the standard errors leave that out.", "A stack has a gap if r²SCAN gives it over 0.3 eV at its one k-point. The others are averaged in, and the mean is unsound if they are the majority.", "The learned potential treated Dy as Y. DFT has Dy with its 4f shell in the core, so the edges leave out any 4f levels.", "By our own rule, a cell is partly crystallised if its cations' strongest Bragg peak is over half a perfect crystal's. Glassy ones have 0.15 to 0.4 of it, and some lie between.", "The hybrid's gaps of these glasses can miss those of real films by about 2 eV either way. Silica's is 9.9 eV against a measured 8.9 (Afanas'ev and Stesmans, 2000)."], "percent_of_stacks_with_a_gap": 90.0, "channel_gap_ev": 0.817, "values": {"electron_barrier_ev": 3.109, "hole_barrier_ev": 3.332, "insulator_gap_ev": 7.259, "density_g_cm3": 5.435, "optical_permittivity": 2.987}, "standard_errors_of_sampling": {"electron_barrier_ev": 0.133, "hole_barrier_ev": 0.132, "insulator_gap_ev": 0.071, "density_g_cm3": 0.064, "optical_permittivity": 0.024}, "standard_deviation_between_stacks_ev": 0.389, "with_the_glass_edges_from": {"r2scan": {"electron_barrier_ev": 2.246, "hole_barrier_ev": 1.778}, "hse06": {"electron_barrier_ev": 2.571, "hole_barrier_ev": 2.51}, "dielectric_dependent_pbe0_at_rest": {"electron_barrier_ev": 3.198, "hole_barrier_ev": 3.445}}, "partly_crystallised_but_counted_with_the_rest": {"stacks": "0 of 10", "cells_of_the_glass": "0 of 6"}, "definitions": "The barrier for holes is the channel's valence edge less the insulator's, and that for electrons is the insulator's conduction edge less the channel's. By our own rule, the glass's valence edge passes over one filled level for every 20 anions, which in oxides usually puts it 0.2 to 0.7 eV under the highest, and with nitrogen can put it further. Its conduction edge passes over up to as many empty levels that are spread over fewer than ten atoms.", "run_times": ["r²SCAN and HSE06 on the channel's crystal in our DFT code (8 atoms): 227 s on 16 vCPUs (AMD EPYC).", "melt, quench and vibrations of the glass with PET-MAD, 6 runs (110 atoms): 1,764 to 3,794 s each on 4 vCPUs (AMD EPYC).", "r²SCAN relaxation of the glass in our DFT code, 6 runs (110 atoms): 126 to 556 s each on 16 vCPUs (AMD EPYC, Intel Xeon).", "levels of the glass in our DFT code, once with HSE06 and twice with dielectric-dependent PBE0, 6 runs (110 atoms): 210 to 660 s each on 16 vCPUs (AMD EPYC, Intel Xeon).", "melt and quench of the insulator on the channel with PET-MAD, 10 runs (225 atoms): 1,137 to 1,587 s each on 16 vCPUs (AMD EPYC).", "r²SCAN relaxation of the stack in our DFT code, 10 runs (225 atoms): 158 to 414 s each on 16 vCPUs (AMD EPYC, Intel Xeon)."]}